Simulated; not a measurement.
{"formula": "HfSiO4", "space_group": "I4_1/amd", "property": "a dopant's or impurity's charge states, levels and formation energy", "of": {"defect": "Mg on Hf's site"}, "series": ["Guests on Hf's site in HfSiO4 (I4_1/amd)", "Mg on Hf's site in different crystals"], "results": {"r²SCAN": {"method": {"name": "r²SCAN supercell at one k-point, searched from several starting structures in PBEsol, corrected for its size, and set against HSE06's band edges, with the energies of the states that are stable or nearly so from a larger supercell of 252 atoms", "program": "VASP 6.6.1 for the supercells and the alignment of the band edges, and our DFT code for the host's permittivities, gap in HSE06 and competing phases, with our own scripts for the search, the relaxations and the size correction", "known_error": "As it's run here, against 16 measured levels of s and p elements on a site (12 in Si or Ge), this method was 0.09 eV off on average, or 7% of the gap (34% at worst), where guessing mid-gap is 31% off. That passed our mark. It gave no value for 2 more. The tests of the method as it's run here weren't blind: the calculation, and our rules for which values count, were refined after results on those cases had been seen, though nothing was fitted to them. Localised holes have come out as much as 0.8 eV too deep, which for Zn in Ga₂O₃ was 108% of the measured depth. Formation energies were checked only for 8 interstitial 3d metals in Si, and were 0.43 eV (16%) from measured ones on average, and mostly too low.", "formation_energies": "They are VASP's, all lowered by 0.11 eV, which is our DFT code's difference from it on single points at a charge of −2, each with its own elements. That is because VASP's PAW files here are lighter."}, "values": {"host_band_gap_in_HSE06_eV": 7.25, "stable_charges": [0, -1, -2], "further_charges_may_be_stable": true, "transition_levels": [{"charges": "0/-1", "above_valence_band_eV": null, "below_conduction_band_eV": null}, {"charges": "-1/-2", "rests_on": "the carrier's orbital in the distorted cell without it, which avoids self-interaction", "above_valence_band_eV": 1.56, "below_conduction_band_eV": 5.69, "kind": "hole localised at the defect"}], "formation_energy_with_fermi_level_at_valence_band_top_eV": {"0": 5.11, "-1": 5.64, "-2": 7.2}, "formation_energy_with_fermi_level_in_mid_gap_eV": -0.05, "growth_for_these_energies": {"favours_the_defect": "most", "chemical_potentials_from_elements_at_0_K_eV": {"Mg": -5.11, "Hf": -9.38}, "in_equilibrium_with": ["O₂ gas at 1000 K and 1 bar", "solid MgSiO₃ from the Materials Project"]}, "unpaired_electrons": {"0": 0, "-1": 1, "-2": 0}, "capture_of_a_carrier": {"charge_before": -1, "captures": "electron", "zero_phonon_line_eV": 5.69, "relaxation_energy_eV": 1.24, "mean_phonon_energy_meV": 79, "huang_rhys_factor": 15.7, "classical_barrier_to_nonradiative_capture_eV": 4.01, "emission_peak_if_radiative_eV": 4.45, "emission_width_at_300_K_eV": 0.77}}, "bader_charges": {"method": "Bader's partition of r²SCAN's density in our DFT code, on VASP's structures and spins, in units of e. They are usually much smaller than formal charges.", "by_the_cell's_charge": {"+1": {"guest": 1.78, "atom_that_it_replaces": 2.81, "nearest_neighbours": [{"element": "O", "count": 7, "mean_charge": -1.38, "in_the_perfect_crystal": -1.53}]}, "0": {"guest": 1.79, "atom_that_it_replaces": 2.81, "nearest_neighbours": [{"element": "O", "count": 6, "mean_charge": -1.46, "in_the_perfect_crystal": -1.53}]}, "−2": {"guest": 1.8, "atom_that_it_replaces": 2.81, "nearest_neighbours": [{"element": "O", "count": 8, "mean_charge": -1.58, "in_the_perfect_crystal": -1.53}]}}}, "second_code": {"method": "Our DFT code repeated the stable states in r²SCAN as single points on VASP's structures and spins, with its own PAW files and its own energies of the elements. It then searched each for a lower electronic state, with the spin free and the atoms held. The structures, the band edges, any change in a larger supercell and any hydrogen-like estimate are taken from the first calculation, so those aren't checked. For a localised carrier only the closed shell at its structure was repeated, since its energy is taken from that.", "levels_above_valence_band": {"(−1/−2)": {"VASP_eV": 1.56, "dft_eV": 1.57, "difference_as_percent_of_the_gap": 0.2}}, "formation_energy_from_the_elements_in_mid_gap": {"VASP_eV": 4.32, "dft_eV": 4.22, "difference_as_percent": -2.5}, "search_by_charge": {"+1": "It found no state more than 0.05 eV lower.", "0": "It found no state more than 0.05 eV lower.", "−2": "It found no state more than 0.05 eV lower."}}}, "HSE06": {"method": {"name": "HSE06 supercell at one k-point, with the atoms relaxed from where r²SCAN left them after a search in PBEsol, and also from where the other hybrid did, and corrected for its size, with r²SCAN's changes of energy in a larger supercell of 252 atoms", "program": "Our DFT code, after the semilocal runs in VASP 6.6.1, with our own scripts for the search, the relaxations and the size correction", "known_error": "As it's run here, against 18 measured levels of s and p elements on a site (13 in Si or Ge), this method was 0.08 eV off on average, or 9% of the gap (36% at worst), and mostly too high, where guessing mid-gap is 32% off. That passed our mark. The tests of the method as it's run here weren't blind: the calculation, and our rules for which values count, were refined after results on those cases had been seen, though nothing was fitted to them. It usually binds a localised hole less deeply than the study in r²SCAN does."}, "values": {"host_band_gap_eV": 7.25, "stable_charges": null, "transition_levels": [{"charges": "+2/+1", "above_valence_band_eV": null, "below_conduction_band_eV": null}, {"charges": "+1/0", "above_valence_band_eV": null, "below_conduction_band_eV": null}, {"charges": "0/-2", "above_valence_band_eV": 1.18, "below_conduction_band_eV": 6.07}]}}, "DD-RSH-CAM": {"method": {"name": "DD-RSH-CAM supercell at one k-point, with the atoms relaxed from where r²SCAN left them after a search in PBEsol, and also from where the other hybrid did, and corrected for its size, with r²SCAN's changes of energy in a larger supercell of 252 atoms", "program": "Our DFT code, after the semilocal runs in VASP 6.6.1, with our own scripts for the search, the relaxations and the size correction", "known_error": "As it's run here, against 16 measured levels of s and p elements on a site (13 in Si or Ge), this method was 0.10 eV off on average, or 10% of the gap (42% at worst), and mostly too high, where guessing mid-gap is 31% off. That passed our mark. It gave no value for 2 more. The tests of the method as it's run here weren't blind: the calculation, and our rules for which values count, were refined after results on those cases had been seen, though nothing was fitted to them. Localised holes have come out over 1 eV too deep, which for Li in MgO is over 150% of the measured depth."}, "values": {"host_band_gap_eV": 8.89, "stable_charges": null, "transition_levels": [{"charges": "+2/0", "above_valence_band_eV": null, "below_conduction_band_eV": null}, {"charges": "0/-2", "above_valence_band_eV": 2.28, "below_conduction_band_eV": 6.61}]}}}, "agreement": "This defect has no settled list of stable charges in HSE06 or DD-RSH-CAM, so the functionals aren't compared on those, or on whether it has donor or acceptor levels. The one level that can be compared is (0/−2): HSE06 and DD-RSH-CAM put it 16% and 26% of the way up their gaps, and differ by 10% of the gap. Levels that aren't settled in r²SCAN, HSE06 and DD-RSH-CAM are left out of this comparison, and may differ more. These results aren't independent: the hybrids start from r²SCAN's structures and spins, or from each other's, and try no other charge, and r²SCAN takes HSE06's band edges.", "formation_energy_from_the_elements_in_mid_gap": {"about": "The guest comes from its element at 0 K, and any atom that it replaces returns to its own, so no compound limits their chemical potentials. The Fermi level is in the middle of HSE06's gap, and each method has its own lowest charge there. The elements have r²SCAN's structures and magnetic orders in each method, but for weak moments and moves worth under 0.05 eV, and any change that r²SCAN found in a larger supercell is added in each. Unless it's noted otherwise, the r²SCAN and rev-vdW-DF2 values are VASP's, shifted by our DFT code's difference from it on single points in r²SCAN. The HSE06 value comes from the same code and supercells as its levels, with no dispersion forces. The rev-vdW-DF2 value comes from single points in VASP on r²SCAN's structures and spins, at each charge within 0.5 eV of the lowest in r²SCAN. HSE06's and rev-vdW-DF2's formation energies haven't been checked against measurements. HSE06's value rests on elemental Hf, and a hybrid is poorly suited to a metal with partly filled d bands.", "r²SCAN": {"program": "VASP, shifted towards our DFT code", "charge": -2, "energy_eV": 4.22}, "HSE06": {"program": "our DFT code", "charge": -2, "energy_eV": 4.31, "by_charge_with_fermi_level_at_valence_band_top_eV": {"0": 9.2, "−2": 11.55}}, "rev-vdW-DF2": {"program": "VASP, shifted towards our DFT code", "charge": -2, "energy_eV": 3.84}, "agreement": {"on_the_sign": "they agree", "spread_eV": 0.47, "spread_as_percent_of_the_mean_size": 11}}, "explaining_quantities": {"about": "These are for the first supercell, and the charges that came out stable, except those whose energy is only an estimate. Each functional relaxes from the last one's structure, and stops once it's predicted to gain under 8 meV more (16 in r²SCAN, after its first step), so distances may be a few hundredths of an Å off its own minimum, or still the last one's. One k-point can split bonds that should be equal, by as much as 6% for a soft centre in a narrow gap, and so a splitting of that size doesn't show a real distortion. A guest's move off its site may be false too. Orbitals are Kohn–Sham ones at the supercell's one k-point, which misses the band edges, and count from that functional's own valence-band top with no correction for the cell's charge, so they aren't transition levels. The nearest atoms needn't all be bonded.", "host_band_edges_on_r²SCAN's_structure_with_the_mean_potentials_aligned": {"r²SCAN": {"valence_band_top_eV": 0.0, "conduction_band_bottom_eV": 5.95}, "HSE06": {"valence_band_top_eV": -0.82, "conduction_band_bottom_eV": 6.43}}, "host_static_permittivity_in_r²SCAN_principal_values": [11.6, 11.6, 11.6], "r²SCAN": {"moments_and_shares": "within VASP's atomic spheres", "nearest_atoms_of_the_replaced_atom_Å": {"O": [2.11, 2.11, 2.11, 2.11, 2.26, 2.26, 2.26, 2.26]}, "by_charge": {"+1": {"is_settled": false, "nearest_atoms_Å": {"O": [1.87, 2.01, 2.2, 2.2, 2.21, 2.22, 2.24], "Si": [2.82]}, "guest_off_its_site_Å": 0.38, "largest_move_of_a_host_atom_Å": 1.29, "the_cell's_moment_μB": 1, "moment_on_the_guest_μB": 0.0, "highest_filled_orbital": {"eV": 0.12, "percent_on_the_guest": 0}, "lowest_empty_orbital": {"eV": 0.7, "percent_on_the_guest": 0}}, "0": {"nearest_atoms_Å": {"O": [2.01, 2.05, 2.08, 2.16, 2.17, 2.26, 2.56, 2.63]}, "guest_off_its_site_Å": 0.31, "largest_move_of_a_host_atom_Å": 0.89, "the_cell's_moment_μB": 0, "highest_filled_orbital": {"eV": 0.09, "percent_on_the_guest": 0}, "lowest_empty_orbital": {"eV": 3.13, "percent_on_the_guest": 0}}, "-1": {"nearest_atoms_Å": {"O": [2.01, 2.12, 2.12, 2.24, 2.27, 2.4, 2.4, 2.48]}, "guest_off_its_site_Å": 0.15, "largest_move_of_a_host_atom_Å": 0.14, "percent_of_the_trapped_carrier_on_the_guest": 0}, "-2": {"no_atom_moved_in_this_functional": true, "nearest_atoms_Å": {"O": [2.12, 2.12, 2.12, 2.13, 2.39, 2.4, 2.41, 2.41]}, "guest_off_its_site_Å": 0.01, "largest_move_of_a_host_atom_Å": 0.14, "the_cell's_moment_μB": 0, "highest_filled_orbital": {"eV": 0.17, "percent_on_the_guest": 0}, "lowest_empty_orbital": {"eV": 5.98, "percent_on_the_guest": 0}}}}, "HSE06": {"moments_and_shares": "Hirshfeld's and Voronoi's, in our DFT code", "nearest_atoms_of_the_replaced_atom_Å": {"O": [2.12, 2.12, 2.12, 2.12, 2.26, 2.26, 2.26, 2.26]}, "by_charge": {"+2": {"is_settled": false, "nearest_atoms_Å": {"O": [1.87, 1.99, 2.05, 2.06, 2.24, 2.31, 2.53], "Si": [2.79]}, "guest_off_its_site_Å": 0.5, "largest_move_of_a_host_atom_Å": 1.38, "the_cell's_moment_μB": 0, "highest_filled_orbital": {"eV": 0.09, "percent_on_the_guest": 0}, "lowest_empty_orbital": {"eV": 1.87, "percent_on_the_guest": 0}}, "+1": {"is_settled": false, "nearest_atoms_Å": {"O": [1.87, 2.03, 2.18, 2.19, 2.21, 2.22, 2.24], "Si": [2.8]}, "guest_off_its_site_Å": 0.38, "largest_move_of_a_host_atom_Å": 1.37, "the_cell's_moment_μB": 1, "moment_on_the_guest_μB": 0.01, "highest_filled_orbital": {"eV": 0.18, "percent_on_the_guest": 0}, "lowest_empty_orbital": {"eV": 2.41, "percent_on_the_guest": 0}}, "0": {"is_settled": false, "nearest_atoms_Å": {"O": [2.0, 2.05, 2.07, 2.17, 2.17, 2.24, 2.57, 2.64]}, "guest_off_its_site_Å": 0.32, "largest_move_of_a_host_atom_Å": 0.93, "the_cell's_moment_μB": 0, "highest_filled_orbital": {"eV": 0.1, "percent_on_the_guest": 0}, "lowest_empty_orbital": {"eV": 5.61, "percent_on_the_guest": 0}}, "-2": {"is_settled": false, "nearest_atoms_Å": {"O": [2.12, 2.12, 2.13, 2.13, 2.38, 2.39, 2.39, 2.4]}, "guest_off_its_site_Å": 0.0, "largest_move_of_a_host_atom_Å": 0.14, "the_cell's_moment_μB": 0, "highest_filled_orbital": {"eV": 0.14, "percent_on_the_guest": 0}, "lowest_empty_orbital": {"eV": 7.23, "percent_on_the_guest": 0}}}}, "DD-RSH-CAM": {"moments_and_shares": "Hirshfeld's and Voronoi's, in our DFT code", "nearest_atoms_of_the_replaced_atom_Å": {"O": [2.13, 2.13, 2.13, 2.13, 2.26, 2.26, 2.26, 2.26]}, "by_charge": {"+2": {"is_settled": false, "nearest_atoms_Å": {"O": [1.86, 1.99, 2.04, 2.07, 2.23, 2.35, 2.57], "Si": [2.8]}, "guest_off_its_site_Å": 0.53, "largest_move_of_a_host_atom_Å": 1.41, "the_cell's_moment_μB": 0, "highest_filled_orbital": {"eV": 0.09, "percent_on_the_guest": 0}, "lowest_empty_orbital": {"eV": 4.3, "percent_on_the_guest": 0}}, "0": {"is_settled": false, "nearest_atoms_Å": {"O": [2.0, 2.05, 2.06, 2.18, 2.2, 2.25, 2.58, 2.67]}, "guest_off_its_site_Å": 0.33, "largest_move_of_a_host_atom_Å": 0.98, "the_cell's_moment_μB": 0, "highest_filled_orbital": {"eV": 0.09, "percent_on_the_guest": 0}, "lowest_empty_orbital": {"eV": 7.83, "percent_on_the_guest": 0}}, "-2": {"is_settled": false, "nearest_atoms_Å": {"O": [2.14, 2.14, 2.14, 2.15, 2.38, 2.39, 2.39, 2.39]}, "guest_off_its_site_Å": 0.0, "largest_move_of_a_host_atom_Å": 0.14, "the_cell's_moment_μB": 0, "highest_filled_orbital": {"eV": 0.16, "percent_on_the_guest": 0}, "lowest_empty_orbital": {"eV": 8.88, "percent_on_the_guest": 0}}}}}, "structure": {"host": {"relaxed_in": "r²SCAN", "relaxed_by": "our DFT code", "origin_choice": 2, "cell": {"a": 6.581, "c": 5.971}, "sites": [["Hf", "4a", 0, 0.75, 0.125], ["Si", "4b", 0, 0.25, 0.375], ["O", "16h", 0, 0.0654, 0.1948]], "starting_structure": "a measured one from the Crystallography Open Database"}, "defect_in_r²SCAN": {"supercell_vectors_Å": [[6.581, -6.581, 5.971], [6.581, 6.581, 5.971], [-6.581, -6.581, 5.971]], "the_16_nearest_atoms_from_the_guest_by_charge_Å": {"+1, not settled": [["O", 0.02, -1.85, 0.26], ["O", 0.06, 1.8, -0.89], ["O", -1.22, 0.33, 1.79], ["O", -2.1, 0.3, -0.56], ["O", 0.02, -0.85, -2.03], ["O", 1.26, 0.33, 1.79], ["O", 2.14, 0.3, -0.57], ["Si", 0.02, 0.31, 2.81], ["O", -0.02, 1.73, -2.28], ["Si", 0.02, 0.22, -3.18], ["Si", 0.02, -3.02, 1.35], ["Hf", 0.02, -2.9, -1.62], ["Hf", -3.2, 0.33, 1.3], ["Hf", 3.24, 0.33, 1.31], ["Si", -3.29, 0.32, -1.66], ["Si", 3.34, 0.32, -1.66]], "0": [["O", -1.91, 0.09, -0.61], ["O", 0.21, -2.04, 0.17], ["O", -1.05, 0.05, 1.8], ["O", 1.73, 0.46, -1.21], ["O", 0.16, 2.16, 0.13], ["O", 1.49, 0.05, 1.7], ["O", 0.77, 1.14, -2.17], ["O", 0.12, -1.31, -2.27], ["Si", 0.25, 0.05, 2.75], ["Si", 0.28, -0.11, -3.27], ["Hf", -3.04, 0.08, 1.28], ["Si", 0.21, -3.21, 1.26], ["Si", -3.09, 0.06, -1.69], ["Si", 0.19, 3.32, 1.25], ["Hf", 0.19, -3.23, -1.68], ["O", -3.09, -2.0, 0.86]], "-1": [["O", 0.0, -1.97, 0.4], ["O", 2.08, 0.16, -0.37], ["O", -2.08, 0.16, -0.37], ["O", 0.0, 2.18, 0.5], ["O", 0.0, -1.1, -1.98], ["O", 1.27, 0.15, 2.03], ["O", -1.27, 0.15, 2.03], ["O", 0.0, 1.46, -2.0], ["Si", 0.0, 0.17, -2.96], ["Si", 0.0, 0.15, 3.01], ["Hf", 0.0, -3.08, -1.46], ["Si", 0.0, -3.14, 1.5], ["Hf", 3.24, 0.15, 1.49], ["Hf", -3.24, 0.15, 1.49], ["Si", 3.26, 0.15, -1.46], ["Si", -3.26, 0.15, -1.46]], "-2": [["O", 0.0, 2.08, 0.38], ["O", 2.09, -0.01, -0.38], ["O", -2.09, -0.01, -0.38], ["O", 0.0, -2.09, 0.38], ["O", 0.0, 1.27, -2.03], ["O", 1.28, 0.0, 2.03], ["O", -1.28, -0.01, 2.04], ["O", 0.0, -1.29, -2.03], ["Si", 0.0, -0.01, -2.99], ["Si", 0.0, -0.01, 2.99], ["Hf", 0.0, 3.23, -1.47], ["Hf", -3.24, -0.01, 1.48], ["Hf", 3.24, -0.01, 1.48], ["Hf", 0.0, -3.24, -1.47], ["Si", 0.0, 3.26, 1.48], ["Si", 3.27, -0.01, -1.47]]}}}, "notes": {"on all the methods": ["Charges from +2 to −2 were calculated, in a supercell of 96 atoms whose images lie 11.1 Å apart. There, at one mean-value k-point, away from Γ, VASP relaxed 58 defect structures with PBEsol, and then, with r²SCAN, the best at each charge that the defect held. A relaxation stops, often at its first step in the second functional, once it is predicted to gain under 4 meV more in the first or 8 meV in the second (16 after its first step), and that gain is counted. One that runs out of steps may have up to 50 meV left. The size correction (after Kumagai and Oba) uses a static permittivity of 11.6. Of the structures in PBEsol, 28 began from random distortions, at charges of +1, 0 and −2, and twelve of these came to no usable end. Where PBEsol left other forms near the best there, the lowest few were relaxed in r²SCAN too. Last, three in PBEsol began from the best structure of a nearby charge. That stage found no clearly lower state that is counted.", "Only the nearest neighbours are listed, so longer bonds may be left out.", "Every value leaves out spin–orbit coupling, which in r²SCAN hardly changes the host's gap.", "The host was relaxed with its symmetry kept. On a coarser k-mesh that both codes took, VASP's gap with the supercell's PAW files differs from our DFT code's in HSE06 by −0.108 eV (−1.5%), and in DD-RSH-CAM by −0.195 eV (−2.2%). The conduction-band bottom is set by our DFT code's gap, so depths below it from VASP's cells would change by as much against VASP's own.", "DD-RSH-CAM's share of exact exchange comes from the electronic permittivity in r²SCAN, and wasn't made self-consistent. Fitted to the screening in the random-phase approximation on r²SCAN's bands, its inverse range is 1.49 Å⁻¹.", "The search can still miss a lower structure. In 91 settled defects of a random sample, twelve further random starting structures at each charge that they held lowered the least energy at some Fermi level by over 0.1 eV in 11, in r²SCAN's first supercell. The median of those falls was 0.4 eV (17% of the gap), and the largest 1.9 eV. Counting unstable charges too, 27 of 424 states fell by over 0.1 eV. This record's values include no such further random structures.", "To scale any error here, 0.1 eV is 1.4% of this crystal's gap in HSE06. The tests and other runs of ours that the methods' notes cite mostly used earlier builds of the programs."], "on r²SCAN": ["Aligned by the mean electrostatic potential, HSE06's valence-band top lies 0.82 eV below r²SCAN's, and its conduction-band bottom 0.48 eV above r²SCAN's, whose gap is 5.95 eV with the supercell's settings. Unless it is said below, a deep level stays put while those edges move, so its depth changes by that edge's shift.", "With r²SCAN, VASP also relaxed the states that are stable or nearly so in a larger supercell, of 252 atoms whose images lie 14.5 Å apart, and corrected them likewise. That changed their energies by +0.08 eV at +1, +0.01 eV at 0, +0.03 eV at −1 with the hole trapped and +0.02 eV at −2. The results include those changes, while the structures and the relaxation that follows a capture are the first cell's. Any other charge takes the change of the nearest one that was repeated without a trapped carrier. Counting from the valence-band top, the first cell alone gave (+1/0) at 0.48 eV; (0/−1) unsettled at 0.51 eV; (−1/−2) at 1.57 eV. Not all of that is settled.", "The level (0/−1) isn't settled, since if the localised hole comes out too deep, it comes out too near the valence band. The crossing (0/−2) doesn't depend on that, and lies 1.05 eV above the valence-band top. At the level (−1/−2) the hole is localised on a single O (one with 1 Hf, 1 Mg and 1 Si neighbours). Its energy is taken from the orbital that it empties, in the distorted cell with that orbital filled, since r²SCAN would spread it out, and moves with the valence-band top from r²SCAN to HSE06.", "At a charge of −2, it has 8 O at 2.12 to 2.41 Å, where Hf had 8 O at 2.12 to 2.26 Å. At a charge of 0, it has 6 O at 2.01 to 2.26 Å, where Hf had 8 O at 2.12 to 2.26 Å (of which 2 O are now 2.56 to 2.63 Å away), and lies 0.3 Å off the site, and one O atom has moved 0.9 Å off its site, and two O have formed a bond of 1.52 Å. At a charge of +1, with one unpaired electron and 45% of the atoms' spin on one O, it has 7 O at 1.87 to 2.24 Å, where Hf had 8 O at 2.12 to 2.26 Å (of which 1 O is now 2.86 Å away), and lies 0.4 Å off the site, and one O atom has moved 1.3 Å off its site, and two O have formed a bond of 1.39 Å. At a charge of −1 the defect has the localised hole. 80% of its orbital is on one O. The O's bond to Si, of 1.61 Å, lengthens by 0.09 Å, its bond to Mg, of 2.12 Å, lengthens by 0.12 Å, and its bond to Hf, of 2.18 Å, lengthens by 0.23 Å.", "At a charge of −1 the defect can capture an electron from the conduction-band bottom, which frees 5.69 eV. The atoms then move, by 2.1 amu^½ Å in mass-weighted distance, and give 1.24 eV to phonons, so the emission peaks at 4.45 eV. Of that relaxation, 0.33 eV is the correction for the cell's size, mostly for the ions' polarisation beyond it. The motion and its forces are only those within the cell. By the forces that set off that motion, the phonons' mean energy is 79 meV, and so the Huang–Rhys factor is 16. That makes the band 0.73 eV wide at half its height in the cold, and 0.77 eV at 300 K. The two states' parabolas cross 4.0 eV up, which is the classical barrier to capture without light. Any error in HSE06's gap passes into these energies. Stiff modes rule the phonons' mean energy, so the Huang–Rhys factor is a lower bound. The electron is taken from its band's edge, though by this method it first traps itself in this crystal, by 0.55 eV, which would lower the zero-phonon line by as much. In our tests of an earlier version of this method in GaN, emission peaks were 0.15 to 0.9 eV too low, or 4 to 26% of its gap.", "At a charge of +1, but for the move of the valence-band top to HSE06's, holes are bound hardly more deeply than in the perfect crystal, if at all, and may lie on the host. So that charge isn't counted. By this method a hole also traps itself in the perfect crystal, by 0.36 eV, so no more than the rest of its depth binds it to the defect. Whether a charge more positive than 0 is stable isn't known, since that turns on an energy that this method can't give.", "These numbers aren't settled, and are only for information. With the Fermi level at the valence-band top, the formation energy came out at 4.70 eV at a charge of +1. Counted from the valence-band top, the runs put the level (+1/0) at 0.40 eV and the level (0/−1) at 0.53 eV.", "O₂ is taken as no richer than at 1000 K and 1 bar, and all else is at 0 K. With the Fermi level less than 3.65 eV below the conduction-band bottom its energy is below zero, so it would form until it had pushed the Fermi level back.", "The charge −1 may not be stable, since its hole moves with a band edge that may lie far beyond HSE06's. HSE06 often makes so wide a gap too narrow, by a few tenths of an eV or, in the widest, by over 2 eV, so levels may lie further from one edge or both than is given, and one just inside the true gap may be missed. The edges' error also passes into the formation energies of charged states, and of those with a shallow or localised carrier.", "The chemical potentials rest on energies at 0 K in r²SCAN, by our DFT code, of the elements, the host and any competing phases, each relaxed within its symmetry and searched for lower magnetic states in small cells. Those phases were picked from lists of known and predicted crystals by earlier calculations and learned potentials' estimates, so one may have been missed. Unmeasured cells that seem to be only the host with a little of the guest weren't counted.", "The formation energy depends only on the difference between the two chemical potentials, and other pairs may give the same.", "Between the charges +1 and 0 this Mg's Bader charge changes by only 0.01 e, so the carriers that make that difference probably lie mostly on the host's atoms.", "Between the charges 0 and −2 this Mg's Bader charge changes by only 0.01 e, so the carriers that make that difference probably lie mostly on the host's atoms.", "This Mg has no valence electron left to give once the defect's charge is −2, so at 0 the further holes are on the host's atoms."], "on HSE06": ["Our DFT code then relaxed the perfect cell and seven of the defect's structures in HSE06, on the same lattice. The perfect cell's atoms moved by up to 0.01 Å, which gained 0.07 eV, and the defect's structures were given the same moves beforehand. The valence-band top and the gap of 7.24 eV are HSE06's by our DFT code for the crystal's own cell, whose atoms were relaxed likewise, but on a k-mesh and with its symmetry kept. That hardly changed the gap.", "The study in r²SCAN has these doubts. At a charge of +1, but for the move of the valence-band top to HSE06's, holes are bound hardly more deeply than in the perfect crystal, if at all, and may lie on the host. So that charge isn't counted. By this method a hole also traps itself in the perfect crystal, by 0.36 eV, so no more than the rest of its depth binds it to the defect. Whether a charge more positive than 0 is stable isn't known, since that turns on an energy that this method can't give. The hybrid started only from its structures and what those became in the other hybrid, so a level beside a charge of +1 isn't settled here either.", "At each structure's end our DFT code searched for a lower electronic state, with the net spin free. The atoms were held in that search, so it can miss a state that is lower only once they have moved. At a charge of +2 the state that counts is that search's, with opposed moments and no net spin, and lies 1.55 eV below the state with no net spin from which the search began, which is part of its gain on relaxing.", "At a charge of +2 the defect was also relaxed from the structure and spin that it has in DD-RSH-CAM, which gave no clearly lower state that it holds tightly.", "With r²SCAN, VASP also relaxed the states that are stable or nearly so in a larger supercell, of 252 atoms whose images lie 14.5 Å apart, and corrected them likewise. That changed their energies by +0.08 eV at +1, +0.01 eV at 0, +0.03 eV at −1 and +0.02 eV at −2. HSE06 wasn't run in that cell, and its energies at those charges are given the same changes. Any other charge takes the change of the nearest one that was repeated without a trapped carrier. Where its own hole is spread and not trapped, that state takes the change of the one without it.", "As the Fermi level rises through the gap, the defect's charge seems to go from +2 to +1, then 0, then −2. (+2/+1) isn't settled, and came out 0.40 eV above the valence-band top and 6.85 eV below the conduction-band bottom. (+1/0) isn't settled, and came out 0.41 eV above the valence-band top and 6.83 eV below the conduction-band bottom. (0/−2) lies 1.18 eV above the valence-band top and 6.07 eV below the conduction-band bottom. It takes more than one electron at once (negative U), and there the charge −1 lies 0.26 eV higher.", "Counting from the valence-band top, the study from r²SCAN's energies, in the same gap, has (+1/0) at 0.40 eV; (0/−1) unsettled at 0.53 eV; (−1/−2) at 1.56 eV. That study's energy at a charge of −1 isn't plain r²SCAN's, whose self-interaction tends to spread a carrier. The trapped hole's energy is taken from its orbital, as calculated in the same structure without that carrier. Not all of that study's levels are settled.", "At a charge of −2, it has 8 O at 2.12 to 2.40 Å, where Hf had 8 O at 2.12 to 2.26 Å. At a charge of 0, it has 6 O at 2.00 to 2.24 Å, where Hf had 8 O at 2.12 to 2.26 Å (of which 2 O are now 2.57 to 2.64 Å away), and lies 0.3 Å off the site, and one O atom has moved 0.9 Å off its site, and two O have formed a bond of 1.45 Å. At a charge of +1, with one unpaired electron and 87% of the atoms' spin on two O, it has 7 O at 1.87 to 2.24 Å, where Hf had 8 O at 2.12 to 2.26 Å (of which 1 O is now 2.87 Å away), and lies 0.4 Å off the site, and one O atom has moved 1.4 Å off its site, and two O have formed a bond of 1.31 Å. At a charge of +2, it has 6 O at 1.87 to 2.31 Å, where Hf had 8 O at 2.12 to 2.26 Å (of which 2 O are now 2.53 to 2.90 Å away), and lies 0.5 Å off the site, and one O atom has moved 1.4 Å off its site, and two O have formed a bond of 1.30 Å.", "The defect's own relaxation in HSE06 gained 1.90 eV at +2, 0.22 eV at +1, 0.06 eV at 0, 0.02 eV at −1 and 0.01 eV at −2. With self-interaction taken out, the study in r²SCAN traps a hole 1.56 eV from the valence-band top, at a charge of −1. Methods can differ by half an eV or more on such a carrier, even on one structure.", "The following capture's numbers are only for information, and aren't settled, since one of its two states isn't counted as stable. At a charge of 0 the defect can capture an electron from the conduction-band bottom, which frees 5.80 eV. The atoms then move, by 5.9 amu^½ Å in mass-weighted distance, and give 4.71 eV to phonons, so the emission peaks at 1.09 eV. Of that relaxation, 0.36 eV is the correction for the cell's size, mostly for the ions' polarisation beyond it. The motion and its forces are only those within the cell. By the forces that set off that motion, the phonons' mean energy is 89 meV, and so the Huang–Rhys factor is 53. That makes the band 1.52 eV wide at half its height in the cold, and 1.57 eV at 300 K. The two states' parabolas cross 0.06 eV up, which is the classical barrier to capture without light. Any error in HSE06's gap passes into these energies. This capture is at the level (0/−1), 1.44 eV above the valence-band top and 5.80 eV below the conduction-band bottom. That isn't among the levels above, since the state at a charge of −1 misses being stable by 0.26 eV where it comes nearest. In that state, with one unpaired electron and 76% of the atoms' spin on one O, it has 7 O at 2.01 to 2.40 Å, where Hf had 8 O at 2.12 to 2.26 Å (of which 1 O is now 2.46 Å away).", "HSE06 often makes so wide a gap too narrow, by a few tenths of an eV or, in the widest, by over 2 eV, so levels may lie further from one edge or both than is given, and one just inside the true gap may be missed.", "The search can miss holes that are trapped on separate anions, and the hybrid was given a further start for them only where its notes say so, on one choice of atoms. So a state with several holes may lie lower than any here, by some tenths of an eV or more, which would move or add levels on the valence band's side.", "This Mg has no valence electron left to give once the defect's charge is −2, so at 0 and +2 the further holes are on the host's atoms."], "on DD-RSH-CAM": ["Our DFT code then relaxed the perfect cell and seven of the defect's structures in DD-RSH-CAM, on the same lattice. The perfect cell's atoms moved by up to 0.01 Å, which gained 0.30 eV, and the defect's structures were given the same moves beforehand. The valence-band top and the gap of 8.89 eV are DD-RSH-CAM's by our DFT code for the crystal's own cell, whose atoms were relaxed likewise, but on a k-mesh and with its symmetry kept. That narrowed the gap by 0.03 eV. DD-RSH-CAM's share of exact exchange falls from 100% at short range to 27% at long range, which is the inverse of the crystal's electronic permittivity, and is half way between at 0.3 Å. Where a band edge is made of d levels whose shell isn't full, DD-RSH-CAM's gap can be far too wide: by 1 to 3 eV in the monoxides from MnO to NiO (Liu et al., 2020, J. Phys.: Condens. Matter 32, 015502). In our tests it is 0.7 eV too wide in TiO₂, whose shell is empty, and in LiCoO₂, whose cobalt has no moment, it is 6.5 eV where HSE06 gives 4.2.", "The study in r²SCAN has these doubts. At a charge of +1, but for the move of the valence-band top to HSE06's, holes are bound hardly more deeply than in the perfect crystal, if at all, and may lie on the host. So that charge isn't counted. By this method a hole also traps itself in the perfect crystal, by 0.36 eV, so no more than the rest of its depth binds it to the defect. Whether a charge more positive than 0 is stable isn't known, since that turns on an energy that this method can't give. The hybrid started only from its structures and what those became in the other hybrid, so a level beside a charge of +1 isn't settled here either.", "At each structure's end our DFT code searched for a lower electronic state, with the net spin free. The atoms were held in that search, so it can miss a state that is lower only once they have moved. For the states that count it found none more than 0.03 eV lower.", "At a charge of +2 the defect was also relaxed from the structure and spin that it has in HSE06, which gave the state that counts, whose gain on relaxing is from there.", "With r²SCAN, VASP also relaxed the states that are stable or nearly so in a larger supercell, of 252 atoms whose images lie 14.5 Å apart, and corrected them likewise. That changed their energies by +0.08 eV at +1, +0.01 eV at 0, +0.03 eV at −1 and +0.02 eV at −2. DD-RSH-CAM wasn't run in that cell, and its energies at those charges are given the same changes. Any other charge takes the change of the nearest one that was repeated without a trapped carrier. Where its own hole is spread and not trapped, that state takes the change of the one without it.", "As the Fermi level rises through the gap, the defect's charge seems to go from +2 to 0, then −2. (+2/0) isn't settled, and came out 1.69 eV above the valence-band top and 7.20 eV below the conduction-band bottom. It takes more than one electron at once, but there the charge +1 lies 0.03 eV higher, so near that a negative U isn't shown. (0/−2) lies 2.28 eV above the valence-band top and 6.61 eV below the conduction-band bottom. It takes more than one electron at once, but there the charge −1 lies 0.07 eV higher, so near that a negative U isn't shown.", "Counting from the valence-band top, the study from r²SCAN's energies, in HSE06's gap of 7.2 eV, has (+1/0) at 0.40 eV; (0/−1) unsettled at 0.53 eV; (−1/−2) at 1.56 eV. That puts (+1/0) 6.84 eV and (−1/−2) 5.69 eV below HSE06's conduction-band bottom. That study's energy at a charge of −1 isn't plain r²SCAN's, whose self-interaction tends to spread a carrier. The trapped hole's energy is taken from its orbital, as calculated in the same structure without that carrier. Not all of that study's levels are settled.", "At a charge of −2, it has 8 O at 2.14 to 2.39 Å, where Hf had 8 O at 2.13 to 2.26 Å. At a charge of 0, it has 6 O at 2.00 to 2.25 Å, where Hf had 8 O at 2.13 to 2.26 Å (of which 2 O are now 2.58 to 2.67 Å away), and lies 0.3 Å off the site, and one O atom has moved 1.0 Å off its site, and two O have formed a bond of 1.43 Å. At a charge of +2, it has 6 O at 1.86 to 2.35 Å, where Hf had 8 O at 2.13 to 2.26 Å (of which 2 O are now 2.57 to 2.91 Å away), and lies 0.5 Å off the site, and one O atom has moved 1.4 Å off its site, and two O have formed a bond of 1.29 Å.", "The defect's own relaxation in DD-RSH-CAM gained 0.06 eV at +2, 0.40 eV at +1, 0.13 eV at 0, 1.00 eV at −1 and 0.01 eV at −2. With self-interaction taken out, the study in r²SCAN traps a hole 1.56 eV from the valence-band top, at a charge of −1. Methods can differ by half an eV or more on such a carrier, even on one structure.", "The following capture's numbers are only for information, and aren't settled, since one of its two states isn't counted as stable. At a charge of 0 the defect can capture an electron from the conduction-band bottom, which frees 6.54 eV. The atoms then move, by 6.1 amu^½ Å in mass-weighted distance, and give 5.38 eV to phonons, so the emission peaks at 1.16 eV. Of that relaxation, 0.37 eV is the correction for the cell's size, mostly for the ions' polarisation beyond it. The motion and its forces are only those within the cell. By the forces that set off that motion, the phonons' mean energy is 86 meV, and so the Huang–Rhys factor is 63. That makes the band 1.60 eV wide at half its height in the cold, and 1.66 eV at 300 K. The two states' parabolas cross 0.06 eV up, which is the classical barrier to capture without light. Any error in DD-RSH-CAM's gap passes into these energies. This capture is at the level (0/−1), 2.35 eV above the valence-band top and 6.54 eV below the conduction-band bottom. That isn't among the levels above, since the state at a charge of −1 misses being stable by 0.07 eV where it comes nearest. In that state, with one unpaired electron and 86% of the atoms' spin on one O, it has 7 O at 1.99 to 2.43 Å, where Hf had 8 O at 2.13 to 2.26 Å (of which 1 O is now 2.47 Å away).", "The search can miss holes that are trapped on separate anions, and the hybrid was given a further start for them only where its notes say so, on one choice of atoms. So a state with several holes may lie lower than any here, by some tenths of an eV or more, which would move or add levels on the valence band's side.", "This Mg has no valence electron left to give once the defect's charge is −2, so at 0 and +2 the further holes are on the host's atoms."]}, "run_times": ["HSE06 single point, with a search for lower states, in our DFT code, 2 runs (96 atoms): 1,810 to 2,018 s each on 8 vCPUs (Intel Xeon).", "HSE06 relaxation, with a search for lower states, in our DFT code, 10 runs (96 atoms): 587 to 10,029 s each on 8 vCPUs (AMD EPYC, Intel Xeon).", "HSE06 band edges of the host in our DFT code (12 atoms): 18 s on 16 vCPUs (AMD EPYC).", "HSE06 relaxation of the host's own cell in our DFT code (12 atoms): 39 s on 8 vCPUs (AMD EPYC).", "HSE06 band edges of the host in our DFT code (12 atoms): 88 s on 8 vCPUs (Intel Xeon).", "DD-RSH-CAM single point, with a search for lower states, in our DFT code, 2 runs (96 atoms): 2,568 to 2,668 s each on 8 vCPUs (Intel Xeon).", "DD-RSH-CAM relaxation, with a search for lower states, in our DFT code, 9 runs (96 atoms): 1,277 to 10,925 s each on 8 vCPUs (AMD EPYC, Intel Xeon).", "DD-RSH-CAM band edges of the host in our DFT code (12 atoms): 33 s on 16 vCPUs (AMD EPYC).", "DD-RSH-CAM relaxation of the host's own cell in our DFT code (12 atoms): 637 s on 8 vCPUs (Intel Xeon).", "DD-RSH-CAM band edges of the host in our DFT code (12 atoms): 148 s on 8 vCPUs (Intel Xeon).", "HSE06 single point of a reference in our DFT code, 2 runs (2 atoms): 24 to 61 s each on 8 vCPUs (AMD EPYC).", "r²SCAN single point, with a search for lower states, in our DFT code, 5 runs (96 atoms): 87 to 187 s each on 8 vCPUs (Intel Xeon).", "r²SCAN single point of a reference in our DFT code, 2 runs (2 atoms): 4 to 7 s each on 8 vCPUs (AMD EPYC).", "G₀W₀ of the host in our DFT code (12 atoms): 10 s on 16 vCPUs (AMD EPYC).", "G₀W₀ of a doped supercell in our DFT code (96 atoms): 161 s on 16 vCPUs (Intel Xeon)."]}